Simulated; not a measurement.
{"formula": "CuRuO3", "space_group": "Im-3", "property": "Bader charges", "method": {"name": "r²SCAN+U (U = 3 eV on Cu), with Bader's analysis of the density", "program": "our DFT code", "known_error": "In our tests on over 100 crystals, our DFT code's and VASP's mean charges of an element differed by 0.01 e in the median, and by about 0.3 e at most, in perchlorates, where our DFT code's match a calculation with all the electrons."}, "notes": ["Sites are numbered by element in the order of the structure's list, and are given only where an element's atoms differ by 0.05 e or more.", "A Bader charge is not an oxidation state: in a salt it's usually smaller, and in an alloy it also counts how the atoms share the space.", "Our own script averages the atoms' charges, and gives any maximum of the density on a bond between two like atoms of a non-metal or metalloid to those atoms.", "Electrons between the atoms, as in an electride, count as an atom's unless the density has a maximum there.", "The remaining notes are on the crystal's structure and ground state.", "r²SCAN+U can choose the wrong magnetic order, or give one to a crystal that really has none."], "caution": "The crystal's structure or ground state is in some doubt; see the notes after the results.", "structure": {"cell": {"a": 7.389}, "sites": [["Cu", "2a", 0, 0, 0], ["Cu", "6b", 0, 0.5, 0.5], ["Ru", "8c", 0.25, 0.25, 0.25], ["O", "24g", 0, 0.1769, 0.3094]], "relaxed_in": "r²SCAN+U (U = 3 eV on Cu)", "starting_structure": "a calculated one from the Open Quantum Materials Database"}, "values": {"mean_charges_e": {"Cu": 1.11, "Ru": 1.92, "O": -1.01}, "charges_of_unlike_sites_e": {"Cu1": 0.81, "Cu2": 1.22}, "mean_basin_volumes_Å3": {"Cu": 9.8, "Ru": 10.2, "O": 10.1}}, "ground_state": {"method": "r²SCAN+U", "program": "our DFT code", "energy_above_hull_meV_per_atom": 89, "magnetic_order": "ferrimagnetic"}, "notes_on_the_results": {"notes": ["The remaining notes are on the crystal's structure and ground state.", "The crystal comes out as a metal with its U, which suits insulators: a U favours moments, and an order of charges or orbitals that would open a gap can be missed.", "The ground state leaves out spin–orbit coupling, which is strong on Ru, and can change or remove the moments, and with them the order and any gap."]}, "run_times": {"this_property": ["Our DFT code, r²SCAN+U single point with Bader charges (20 atoms, 8×8×8 k-mesh, spin-polarised): 29 s on 16 vCPUs (AMD EPYC)."]}}